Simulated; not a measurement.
{"formula": "Ti3CN2", "space_group": "Immm", "property": "surface energy and work function", "of": {"face": "(0 1 0)", "termination": "Ti3CN2, with Ti3CN2 at 2.13 Å beneath it as cut"}, "method": {"name": "r²SCAN on a slab", "program": "dft", "known_error": "In our r²SCAN tests, work functions were 0.2 eV too low on average and up to 0.7 (37 faces of 16 crystals), and five elements' mean surface energies within 21% of measurement; compounds' are untested."}, "notes": ["The surface stress is rough: in our test on one face of a metal, it went from 0.8 to 1.9 N/m with the mesh and the thickness.", "The cut breaks 44.0 Ti–Ti (3.00 to 3.04 Å), 14.7 Ti–N (2.13 Å) and 7.3 Ti–C (2.13 Å) bonds per nm², for the two new faces together.", "The slab is bare and stoichiometric. A learned potential (PET-OMat) chose its cut and starting positions, from which r²SCAN relaxed it. A reconstruction may have been missed, and no other thickness was tried."], "structure": {"cell": {"a": 3.014, "b": 4.256, "c": 9.058}, "sites": [["Ti", "2a", 0, 0, 0], ["Ti", "4i", 0, 0, 0.336], ["C", "2d", 0.5, 0, 0.5], ["N", "4j", 0.5, 0, 0.1659]], "relaxed_in": "r²SCAN", "starting_structure": "a calculated one from the Alexandria database", "slab": {"atoms": 30, "thickness_A": 10.6, "surface_cell": {"a": 3.01, "b": 9.06, "gamma": 90.0}}}, "values": {"surface_energy_J_per_m2": 1.6, "work_function_eV": 3.11, "tensile_surface_stress_averaged_over_directions_N_per_m": 4.0, "outer_atoms_move_out_from_slab_middle_A": {"N": 0.02, "Ti": -0.1, "C": 0.06}}, "ground_state": {"method": "r²SCAN", "program": "dft", "energy_above_hull_meV_per_atom": 0, "magnetic_order": "none"}, "run_times": {"this_property": ["The learned potential PET-OMat, first guess at the structure, which DFT may not use (6 atoms): 8 s on 4 vCPUs (AMD EPYC).", "The learned potential PET-OMat, screening and relaxations of candidate slabs, 3 runs (at most 112 atoms): from 29 s (1 face) to 2.5 min (14 faces) on 16 vCPUs (AMD EPYC), summing to 3.7 min.", "r²SCAN relaxation in a fixed cell, 5 runs (cell with vacuum): from 12 s (18 atoms, 108 k-points, 4 steps) to 61 s (48 atoms, 42 k-points, 5 steps) on 16 vCPUs (AMD EPYC), summing to 2.8 min.", "r²SCAN single point, 8 runs: from 14 s (18 atoms, 234 k-points, cell with vacuum) to 77 s (48 atoms, 99 k-points, cell with vacuum) on 16 vCPUs (AMD EPYC), summing to 4.5 min.", "r²SCAN single point, 2 runs (6 atoms): 52 s (3,348 k-points) and 54 s (3,366 k-points) on 4 vCPUs (AMD EPYC).", "Together these used 3.0 vCPU-hours.", "These runs were for 5 cuts of its faces together."]}}